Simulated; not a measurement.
{"formula": "Zr3MnAl3Si2", "space_group": "P-62m", "property": "magnetic moments under pressure", "method": {"name": "r²SCAN, from cells of slightly less and more volume with the shape and atoms relaxed, at 0 K", "program": "dft", "known_error": "In our tests of r²SCAN on three strongly magnetic metals, the net moment's fall with pressure was within 12% of the measured one in two of them, but three times too small in YFe₂, and in 29 crystals whose d ln m/d ln V was 1 or more, another meta-GGA found no magnetic order in half, and typically differed by a factor of two in the rest."}, "notes": ["The remaining notes are on the crystal's structure and ground state.", "r²SCAN can give a metal moments that are too large, or that the real one lacks, and can choose the wrong order."], "caution": "The crystal's structure or ground state is in some doubt; see the notes after the results.", "structure": {"cell": {"a": 6.639, "c": 3.966}, "sites": [["Zr", "3f", 0.4191, 0, 0], ["Mn", "1a", 0, 0, 0], ["Al", "3g", 0.7601, 0, 0.5], ["Si", "2d", "1/3", "2/3", 0.5]], "relaxed_in": "r²SCAN", "starting_structure": "a calculated one from the Alexandria database"}, "values": {"log_moment_slope_with_log_volume": 1.98, "hydrostatic_bulk_modulus_GPa": 127}, "ground_state": {"method": "r²SCAN", "program": "dft", "energy_above_hull_meV_per_atom": 98, "magnetic_order": "antiferromagnetic"}, "notes_on_the_results": {"notes": ["With 2% less and more volume (steps of 0.02 in ln V), and the shape and atoms relaxed, in the same magnetic order, the pressure changes by +2.64 and −2.44 GPa, which is a bulk modulus of 127 GPa. Each 1% of volume changes a by 0.36% and c by 0.28%.", "The integral of the spin density's size, which is 0.44 μB per atom, changes by −4.14% when squeezed and by +3.78% when stretched, so d ln m/d ln V is 1.98.", "The remaining notes are on the crystal's structure and ground state.", "A non-collinear magnetic order, of which none was calculated, is likely to be lower.", "In its magnetic order, a distortion shifts atoms by up to 0.01 Å, which is averaged out in the structure that is given."]}, "run_times": {"this_property": ["r²SCAN relaxation in a fixed cell, 6 runs (18 atoms, 384 k-points, spin-polarised): from 36 s (2 steps) to 64 s (6 steps) on 16 vCPUs (AMD EPYC), summing to 5.2 min."]}}